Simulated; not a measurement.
{"formula": "Ba3Sb2P", "space_group": "P-62m", "property": "Seebeck coefficient against doping and temperature", "of": {"carriers": "electrons"}, "method": {"name": "Boltzmann equation at a constant relaxation time, on HSE06's bands with spin–orbit coupling, as our own script fitted them to its levels and r²SCAN's", "program": "The DFT code and BoltzTraP2 26.3.1", "known_error": "In our tests on 16 doped crystals with gaps under 1 eV in r²SCAN, it missed 66 measured coefficients by 20 μV/K in the median, and nine in ten by under 70."}, "notes": ["BoltzTraP2 interpolated the bands from 236 k-points that symmetry leaves distinct, and misses further points near the edges by about 1 meV.", "The undoped values hang on the gap, and the coefficient above all on the assumption that electrons and holes have the same relaxation time. At 300 K they hold only for a perfect crystal, since a real one's defects can outnumber so few carriers. At 300 K the coefficient can be tens of μV/K off, since the sums count no state over 18 kT from the Fermi level.", "Each mass is that of one parabolic band with as many electrons and the same conductivity or Seebeck coefficient. Those are of the electrons alone, and count the undoped crystal's own among them.", "While one sign of carrier conducts, the coefficient depends on how the relaxation time changes with energy, and not on its length. The second set of values has scattering in proportion to the density of states, which in doped crystals missed measurements by more, nearly always falling short, and sometimes had the wrong sign.", "Doping only moves the Fermi level in the static crystal's bands, which is crude at 10²¹ per cm³. Phonon drag and polarons are left out, and whether the crystal can be so doped or so heated isn't calculated.", "The remaining notes are on the crystal's structure and ground state.", "Without spin–orbit coupling, a narrow gap in r²SCAN+rVV10 of a compound of Sb, Te, Hg or Tl can be too wide as well as too narrow.", "With spin–orbit coupling a gap in r²SCAN+rVV10 is usually too narrow, so it needn't be nearer the real one than the gap without."], "caution": "Some of these results are doubtful; see the notes after them.", "structure": {"cell": {"a": 8.974, "c": 6.753}, "sites": [["Ba", "3f", 0.2897, 0, 0], ["Ba", "3g", 0.6623, 0, 0.5], ["Sb", "4h", "1/3", "2/3", 0.2134], ["P", "2e", 0, 0, 0.3303]], "relaxed_in": "r²SCAN+rVV10", "starting_structure": "a calculated one from the Open Quantum Materials Database"}, "values": {"net_doping_per_cm3": [1e+18, 1e+19, 1e+20, 1e+21], "seebeck_coefficient_microvolt_per_K": {"300 K": [-433, -244, -108, -23], "600 K": [-551, -360, -186, -46], "900 K": [-404, -412, -233, -68]}, "seebeck_coefficient_with_scattering_by_density_of_states_microvolt_per_K": {"300 K": [-359, -172, -36, -25], "600 K": [-459, -270, -105, -39], "900 K": [-322, -329, -162, -44]}, "seebeck_coefficient_by_axis_microvolt_per_K": {"a": {"300 K": [-403, -212, -61, -2], "600 K": [-461, -304, -132, -28], "900 K": [173, -287, -187, -81]}, "c": {"300 K": [-435, -246, -110, -24], "600 K": [-555, -363, -188, -46], "900 K": [-461, -417, -234, -67]}}, "conductivity_over_relaxation_time_1e18_per_ohm_m_s": {"300 K": [0.14, 1.4, 12, 84], "600 K": [0.12, 1.2, 11, 81], "900 K": [0.28, 1.1, 10, 76]}, "conductivity_over_relaxation_time_by_axis_1e18_per_ohm_m_s": {"a": {"300 K": [0.015, 0.14, 0.84, 2.7], "600 K": [0.0092, 0.086, 0.63, 2.5], "900 K": [0.037, 0.066, 0.49, 2.5]}, "c": {"300 K": [0.39, 3.9, 35, 250], "600 K": [0.35, 3.4, 32, 240], "900 K": [0.75, 3.2, 29, 220]}}, "undoped_seebeck_coefficient_microvolt_per_K": {"300 K": -622, "600 K": -406, "900 K": -339}, "undoped_seebeck_coefficient_with_scattering_by_density_of_states_microvolt_per_K": {"300 K": -633, "600 K": -333, "900 K": -260}, "undoped_seebeck_coefficient_by_axis_microvolt_per_K": {"a": {"300 K": 466, "600 K": 353, "900 K": 277}, "c": {"300 K": -845, "600 K": -535, "900 K": -424}}, "undoped_conductivity_over_relaxation_time_1e18_per_ohm_m_s": {"300 K": 1.3e-05, "600 K": 0.016, "900 K": 0.23}, "undoped_conductivity_over_relaxation_time_by_axis_1e18_per_ohm_m_s": {"a": {"300 K": 3.2e-06, "600 K": 0.0034, "900 K": 0.042}, "c": {"300 K": 3.1e-05, "600 K": 0.041, "900 K": 0.6}}, "undoped_carriers_of_each_sign_per_cm3": {"300 K": 68000000000000.0, "600 K": 1e+17, "900 K": 1.7e+18}, "fermi_level_above_the_conduction_band_bottom_eV": {"300 K": [-0.06, 0.0, 0.11, 0.35], "600 K": [-0.19, -0.07, 0.07, 0.35], "900 K": [-0.29, -0.17, 0.02, 0.34]}, "conductivity_mass_in_electron_masses": {"300 K": [0.2, 0.2, 0.23, 0.34], "600 K": [0.23, 0.23, 0.25, 0.35], "900 K": [0.26, 0.27, 0.28, 0.37]}, "seebeck_mass_in_electron_masses": {"300 K": [0.63, 0.65, 0.85, 0.77], "600 K": [0.81, 0.82, 0.91, 0.77], "900 K": [0.88, 0.89, 0.91, 0.77]}, "highest_power_factor_over_relaxation_time_1e10_W_per_m_K2_s": {"300 K": 16, "600 K": 43, "900 K": 65}, "doping_at_that_power_factor_per_cm3": {"300 K": 2e+20, "600 K": 2e+20, "900 K": 3e+20}, "seebeck_coefficient_at_that_power_factor_microvolt_per_K": {"300 K": -79, "600 K": -135, "900 K": -158}, "with_a_coefficient_of_at_least_100_microvolt_per_K": {"highest_power_factor_over_relaxation_time_1e10_W_per_m_K2_s": {"300 K": 15}, "doping_at_that_power_factor_per_cm3": {"300 K": 1e+20}, "seebeck_coefficient_at_that_power_factor_microvolt_per_K": {"300 K": -101}}, "gap_of_these_bands_eV": 0.62}, "ground_state": {"method": "r²SCAN+rVV10", "program": "dft", "energy_above_hull_meV_per_atom": 28, "magnetic_order": "none"}, "notes_on_the_results": {"notes": ["The bands are r²SCAN's, corrected by a fit to HSE06's own levels at 34 k-points. Near the edges the fit misses a point that is left out of it by about 4 meV, on average.", "The bands have a gap of 0.62 eV, against a gap of 0.39 eV in r²SCAN with spin–orbit coupling. HSE06 was made self-consistent on a thin k-mesh, which can widen a narrow gap by about 0.05 eV.", "Within 0.3 eV of their bottom, the conduction bands have minima at A (one valley). Valleys with a barrier of under 15 meV between them count as one.", "The undoped crystal's own electrons and holes change the coefficient by 10 μV/K or more up to 10¹⁹ per cm³ at 900 K, and the second set's often at heavier doping and lower temperature too. Those values hang on the gap, and on giving electrons and holes the same relaxation time.", "The values without an axis are for grains of all orientations side by side. It can conduct under 5% as well in the plane of a and b as it does at best, so the coefficient there is of little use, and a few carriers of the other sign can set it.", "The highest power factor is sought among the dopings of 10¹⁷ to 10²¹ per cm³ that give the coefficient the carriers' own sign, and leave the Fermi level within 0.5 eV of the gap. At 300 K its coefficient is under 100 μV/K in size, so the carriers' own conduction of heat would leave a poor thermoelectric."]}, "run_times": {"this_property": ["r²SCAN single point, 2 runs (12 atoms): 12 s (36 k-points) and 23 s (150 k-points) on 4 vCPUs (AMD EPYC).", "r²SCAN single point with band energies (12 atoms, 80 k-points, bands at 35 k-points): 14 s on 16 vCPUs (AMD EPYC).", "r²SCAN single point with band energies (12 atoms, 80 k-points, bands at 6 k-points): 18 s on 4 vCPUs (AMD EPYC).", "r²SCAN+SOC single point with band energies, 6 runs (12 atoms, 80 k-points): from 15 s (bands at 17 k-points) to 2.5 min (bands at 84 k-points) on 16 vCPUs, summing to 7.0 min.", "Gaussian-process model of a hybrid's correction to the bands, 3 runs: 2 to 3 s each on 4 vCPUs (Intel Xeon), summing to 7 s.", "HSE06+SOC single point with band energies, 2 runs (12 atoms, 12 k-points, light settings): 2.5 min (bands at 12 k-points) and 7.9 min (bands at 18 k-points) on 32 vCPUs.", "BoltzTraP2, band interpolation and Boltzmann transport (12 atoms, 20 bands, 236 irreducible k-points): 10 s on 4 vCPUs (Intel Xeon).", "BoltzTraP2, band interpolation and search for valleys (12 atoms, 20 bands, 236 irreducible k-points): 6 s on 4 vCPUs (Intel Xeon).", "Together these used 7.5 vCPU-hours."]}}